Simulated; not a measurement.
{"material": "amorphous C₆₀H₄₀ at 1.737 g/cm³", "nominal_atomic_percent": {"C": 60.0, "H": 40.0}, "how_its_cells_were_made": "Learned potentials (NEPs) cooled 6 melts of about 140 atoms (starting temperature 4000 K) at 8.8 to 35 K/ps, at the stated density. Of several coolings of each, the amorphous one of lowest energy was annealed by the learned potential PET-MAD. The amorphous ones were 5 from NEP89. VASP, in r²SCAN+rVV10 without spin, then relaxed each glass's atoms at 0 K. Springs hindered gas molecules from forming while it was hot. The density is an input. So fast a quench leaves far more dangling bonds than a real film has, and the composition may really crystallise or unmix.", "remarks": ["Some of these results are doubtful; see the notes after them."], "cell": "Number 5 of 5. One cell's values scatter about the glass's.", "atoms_in_the_cell": {"C": 84, "H": 56}, "structure": {"method": "A learned potential's quench, last relaxed in r²SCAN+rVV10 by our DFT code.", "cubic_cell_side_angstrom": 10.061, "positions_angstrom": {"C": [[5.83, 3.45, 3.71], [1.39, 3.23, 5.73], [9.66, 3.92, 4.3], [3.3, 3.07, 7.2], [4.67, 8.54, 5.2], [0.32, 8.07, 5.88], [1.84, 6.28, 4.02], [3.4, 2.05, 4.92], [9.02, 6.52, 8.71], [1.91, 3.11, 7.03], [1.39, 5.42, 1.1], [0.03, 3.0, 3.39], [3.89, 3.28, 8.44], [7.37, 0.02, 3.01], [5.56, 2.99, 6.1], [5.97, 4.34, 0.82], [5.24, 1.34, 0.94], [7.56, 4.25, 5.26], [4.51, 7.78, 1.33], [0.15, 8.57, 9.49], [8.04, 6.74, 9.9], [6.37, 3.66, 5.03], [7.67, 0.19, 8.64], [1.12, 2.15, 3.63], [5.52, 2.37, 1.76], [0.83, 7.12, 3.65], [4.04, 3.15, 5.86], [2.64, 5.97, 1.73], [10.02, 7.78, 4.6], [1.01, 5.51, 9.87], [4.8, 4.18, 3.06], [4.86, 3.77, 1.62], [8.67, 4.49, 9.86], [0.2, 3.9, 5.55], [5.82, 7.35, 1.31], [3.84, 4.61, 5.28], [9.57, 0.1, 7.05], [9.78, 5.18, 9.11], [8.49, 4.81, 4.25], [7.47, 4.16, 9.02], [8.98, 0.71, 8.3], [1.48, 9.21, 9.3], [4.27, 6.79, 8.02], [9.57, 4.44, 6.66], [5.52, 7.44, 4.7], [0.9, 2.26, 9.18], [8.23, 5.52, 0.79], [4.41, 9.19, 1.09], [4.21, 9.69, 4.37], [1.56, 1.1, 2.66], [6.02, 3.5, 7.39], [9.15, 1.35, 0.6], [7.2, 1.4, 3.54], [4.82, 8.13, 7.67], [8.16, 4.3, 6.57], [3.34, 6.93, 1.08], [6.18, 4.0, 9.58], [2.78, 5.63, 3.19], [3.78, 4.82, 3.77], [1.95, 2.44, 4.71], [9.64, 1.46, 9.24], [3.78, 0.1, 6.57], [0.64, 0.04, 2.07], [7.33, 3.98, 7.64], [9.51, 8.56, 7.0], [5.81, 8.73, 8.37], [9.68, 0.05, 1.19], [8.43, 9.44, 3.77], [9.33, 8.83, 0.47], [7.12, 4.87, 1.57], [0.11, 4.33, 7.94], [5.44, 10.05, 1.34], [6.65, 9.53, 2.0], [3.69, 0.64, 5.34], [8.74, 8.15, 3.97], [6.96, 8.24, 1.37], [9.92, 7.7, 8.33], [0.99, 3.28, 8.09], [2.43, 1.88, 1.69], [8.12, 8.02, 0.62], [4.37, 8.83, 6.48], [6.23, 2.35, 2.99], [6.75, 9.67, 7.84], [5.27, 3.52, 8.54]], "H": [[8.47, 8.3, 6.78], [2.68, 1.36, 0.78], [0.53, 0.45, 6.87], [8.08, 4.92, 3.28], [0.6, 7.26, 2.6], [3.87, 2.17, 3.95], [7.58, 3.98, 2.02], [5.96, 6.88, 5.52], [8.2, 1.85, 3.51], [8.81, 5.79, 4.61], [7.03, 1.31, 4.62], [1.98, 2.84, 1.45], [1.53, 9.72, 8.34], [3.56, 0.58, 7.52], [9.03, 5.77, 1.49], [8.41, 6.28, 7.84], [9.55, 2.94, 2.45], [6.33, 7.86, 4.1], [1.76, 1.6, 9.07], [2.25, 0.48, 3.23], [5.02, 0.04, 3.77], [8.19, 7.37, 3.45], [6.75, 5.45, 2.41], [5.92, 6.33, 1.02], [9.62, 2.13, 1.17], [1.36, 7.91, 6.14], [2.87, 7.21, 0.14], [3.92, 3.75, 1.09], [4.55, 6.47, 9.02], [0.98, 9.12, 2.35], [3.34, 2.1, 2.21], [1.75, 5.93, 9.19], [5.79, 1.9, 6.08], [4.98, 6.76, 4.04], [7.05, 6.68, 9.46], [2.24, 8.42, 9.21], [8.08, 1.46, 0.73], [6.04, 8.35, 9.36], [3.5, 9.57, 0.65], [4.69, 5.19, 5.65], [9.03, 3.59, 0.3], [1.91, 6.11, 5.09], [9.1, 0.1, 4.24], [0.82, 7.27, 8.02], [4.68, 6.05, 7.32], [3.24, 3.38, 9.3], [1.76, 9.89, 0.03], [2.98, 5.05, 5.76], [9.0, 0.4, 6.17], [4.64, 1.51, 0.06], [3.47, 9.34, 3.63], [0.98, 2.75, 0.08], [3.18, 6.74, 7.89], [0.73, 4.94, 1.83], [6.82, 9.73, 6.75], [7.41, 0.16, 9.69]]}}, "density": {"method": "It's an input.", "g_per_cm3": 1.74}, "pressure": {"method": "The static pressure at that density, in r²SCAN+rVV10 by our DFT code.", "known_error": "It was within 1.5 GPa of VASP's in 19 films. It depends on the quench, and isn't a prediction of a deposited film's stress.", "gpa": 4.8}, "thermal_conductivity": {"method": "Calculated by the harmonic theory of Allen and Feldman, in r²SCAN+rVV10 without spin, by our plane-wave PAW DFT code. That relaxed the cell's atoms again at its volume, to 0.003 eV/Å, and found its force constants by perturbation theory, at 500 eV and the k-point (¼, ¼, ¼). They were interpolated to 4×4×4 wavevectors. The long-ranged forces of the Born charges are left out in this cell, where the filled and empty levels at that k-point, which may be a defect's, lie within 0.5 eV, and the levels there are smeared by 0.05 eV. A mode's diffusivity sums its couplings to the others by the heat flux, and we gave that sum's delta function a Gaussian's standard deviation of 2.5 meV, which is four spacings of the lower half of the modes. The modes have Bose–Einstein statistics, and the structure is frozen at every temperature. Anharmonicity, the long free paths of sound waves, any electrons' heat and a film's interfaces are left out.", "known_error": "It failed its check, and can read far too low. For 17 films of silicon nitride, silicon and carbon at room temperature, it gave a median 0.7 of the measured value, and 0.4 to 1.0 for eight in ten. It told them apart no better than one constant does. Hydrogenated silicon came out at a third of the measured value, and a bulk diamond-like carbon at under a tenth. Three carbon films read 0.8 to 1.5 at room temperature, and 0.4 to 0.9 at 100 K.", "at_300_k_w_per_m_k": 0.987, "along_x_y_and_z_at_300_k_w_per_m_k": [1.16, 0.78, 1.02], "by_temperature_w_per_m_k": {"100 K": 0.355, "150 K": 0.554, "200 K": 0.725, "250 K": 0.868, "300 K": 0.987, "400 K": 1.16, "500 K": 1.29, "600 K": 1.37}}, "notes_on_the_results": {"remarks": ["1 of the 6 melts ended with crystallites or stacked layers, and is left out.", "The cells together hold free molecules, which a real film might lose: 2 CH4."]}, "run_times": ["r²SCAN+rVV10 relaxation, perturbation theory and Allen–Feldman sums in our DFT code (140 atoms): 650 s on 16 vCPUs (AMD EPYC)."]}